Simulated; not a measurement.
{"formula": "Li2MnOF3", "space_group": "P4_1", "property": "electric field gradients and quadrupole couplings", "method": {"name": "r²SCAN+U (U = 1.7 eV on Mn)", "program": "dft", "known_error": "In our tests on 74 crystals, none a known magnet or with a U, 83 quadrupole couplings lay typically 10% from the measured ones, but small ones can be far off, and in four salts with nearly degenerate d orbitals Fe's Mössbauer splittings were mostly 1.6 to 3 times too large."}, "notes": ["The gradients are for atoms at rest. Vzz is the tensor's principal value of largest size. A coupling is the size of eQVzz/h, for the isotope's tabulated quadrupole moment Q (Stone, IAEA, INDC(NDS)-0833, 2021). A site's number counts its element's sites in the structure's order.", "The gradients are those of the magnetic state, whose order, uneven filling of the orbitals or slight distortion can give a site a gradient or an asymmetry that the structure's symmetry forbids. Where it makes a site's atoms differ, the largest is given. An NQR line leaves out the hyperfine field of that order, which would split it.", "The remaining notes are on the crystal's structure and ground state.", "In our tests on five chlorides and bromides, the gap in r²SCAN with a U was up to 1.5 eV too narrow. We have tested no fluoride, whose gap may be several eV too narrow.", "r²SCAN+U can choose the wrong magnetic order, or give one to a crystal that really has none."], "caution": "The crystal's structure or ground state is in some doubt; see the notes after the results.", "structure": {"cell": {"a": 5.939, "c": 8.13}, "sites": [["Li", "4a", 0.0177, 0.2305, 0], ["Li", "4a", 0.2425, 0.7348, 0.1134], ["Mn", "4a", 0.2432, 0.5027, 0.7508], ["O", "4a", 0.28, 0.4654, 0.9766], ["F", "4a", -0.0045, 0.7565, 0.7366], ["F", "4a", 0.024, 0.2598, 0.7515], ["F", "4a", 0.2192, 0.4994, 0.5087]], "relaxed_in": "r²SCAN+U (U = 1.7 eV on Mn)", "starting_structure": "a calculated one from the Materials Project"}, "values": {"sites": {"Li1": {"Vzz_1e21_V_per_m2": 0.066, "asymmetry": 0.12, "isotope": "7Li", "quadrupole_coupling_size_MHz": 0.064, "highest_NQR_line_MHz": 0.032}, "Li2": {"Vzz_1e21_V_per_m2": -0.104, "asymmetry": 0.71, "isotope": "7Li", "quadrupole_coupling_size_MHz": 0.1, "highest_NQR_line_MHz": 0.054}, "Mn": {"Vzz_1e21_V_per_m2": -1.51, "asymmetry": 0.26, "Vzz_axis": "at 81° to its shortest bond (to O)", "isotope": "55Mn", "quadrupole_coupling_size_MHz": 12.1, "highest_NQR_line_MHz": 3.57}, "O": {"Vzz_1e21_V_per_m2": -7.32, "asymmetry": 0.76, "isotope": "17O", "quadrupole_coupling_size_MHz": 4.53, "highest_NQR_line_MHz": 1.25}, "F1": {"Vzz_1e21_V_per_m2": 3.03, "asymmetry": 0.49}, "F2": {"Vzz_1e21_V_per_m2": 6.08, "asymmetry": 0.31}, "F3": {"Vzz_1e21_V_per_m2": 5.02, "asymmetry": 0.41}}}, "ground_state": {"method": "r²SCAN+U", "program": "dft", "energy_above_hull_meV_per_atom": 49, "magnetic_order": "ferromagnetic", "kind_of_order_is_decided_in_this_method": false}, "notes_on_the_results": {"notes": ["By Löwdin's projections, Mn's d orbitals hold 5.00 electrons, and dxy + dx²−y² − (dxz + dyz)/2 − dz² is −0.30, with z along the axis of Vzz. These counts move charge from anions to cations, so they compare only between sites with like neighbours, and to about 0.03 electron. A positive imbalance makes Vzz more positive, but uneven p orbitals, which aren't counted, often outweigh it.", "The remaining notes are on the crystal's structure and ground state.", "The magnetic order is undecided, since the lowest states are too close to rank with confidence.", "The gap depends on the order: in r²SCAN+U and on the same k-points, another state, with opposed spins and no net moment, has a gap that is 0.07 eV wider.", "The electrons with a U may settle in several states, and this is the lowest that a search found in this cell."]}, "run_times": {"this_property": ["r²SCAN+U single point with electric field gradients (28 atoms, 192 k-points, spin-polarised): 27 s on 16 vCPUs (AMD EPYC).", "r²SCAN+U single point (28 atoms, 192 k-points, spin-polarised): 31 s on 16 vCPUs (AMD EPYC).", "Together these used 15 vCPU-minutes."]}}